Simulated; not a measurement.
{"formula": "C8H14O12Sr2", "space_group": "P2_1/c", "property": "magnetic ground state among collinear orders", "method": {"name": "r²SCAN+rVV10", "program": "dft", "known_error": "On insulators without a U in our tests, it told rightly whether a magnet has a net moment or is an antiferromagnet in 124 of 135, missed measured ordered moments by 0.4 μB on average, and gave an order to 9 of 22 that really have none. Its competing phases and elements may have used any of our builds. Put on one zero, their energies agreed within 0.13 meV per atom in nine of ten, but about one magnetic run in fifty ended in another state."}, "notes": ["The gap in r²SCAN+rVV10 is typically 20 to 30% too narrow, by our tests."], "values": {"magnetic_order": "none", "kind_of_order_is_decided_in_this_method": true, "net_moment_μB_per_formula_unit": 0.0}, "structure": {"cell": {"a": 8.65, "b": 7.818, "c": 12.56, "beta": 127.55}, "sites": [["Sr", "4e", 0.1131, 0.0436, 0.3925], ["H", "4e", 0.0179, 0.573, 0.6196], ["H", "4e", 0.302, 0.6285, 0.609], ["H", "4e", 0.2901, 0.673, 0.3041], ["H", "4e", 0.3349, 0.0933, 0.1156], ["H", "4e", 0.3234, 0.5457, 0.2232], ["H", "4e", 0.3438, 0.1206, 0.8908], ["H", "4e", 0.4785, 0.2355, 0.5005], ["C", "4e", 0.0251, 0.1967, 0.0991], ["C", "4e", 0.0628, 0.016, 0.076], ["C", "4e", 0.2807, 0.5086, 0.6444], ["C", "4e", 0.4096, 0.5274, 0.7963], ["O", "4e", 0.015, 0.7208, 0.3208], ["O", "4e", 0.0305, 0.1835, 0.5342], ["O", "4e", 0.265, 0.5559, 0.2706], ["O", "4e", 0.3367, 0.5959, 0.848], ["O", "4e", 0.3481, 0.2161, 0.9427], ["O", "4e", 0.4145, 0.5179, 0.137]], "relaxed_in": "r²SCAN+rVV10", "starting_structure": "a measured one from the Crystallography Open Database"}, "ground_state": {"method": "r²SCAN+rVV10", "program": "dft", "energy_above_hull_meV_per_atom": 71}, "notes_on_the_results": {"notes": ["No moments survive from a start with parallel spins."]}}